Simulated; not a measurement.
{"formula": "Ba3La3ScTe8", "space_group": "R-3m", "property": "optical response and colour of a metal", "method": {"name": "r²SCAN+rVV10", "program": "dft", "known_error": "In our tests on 21 metals, its reflectance near 633 nm missed the measured one by 4 percentage points in the median, but by 19 to 28 in copper, TiN and AuAl₂, and in an earlier test by 38 in VN."}, "notes": ["The spectrum is that of independent particles, without local fields or spin–orbit coupling. The free electrons' damping isn't calculated, but taken as 0.1 eV. The transitions between bands are smeared by 0.1 eV, and their lifetimes, which would smooth peaks and dips, are left out.", "A reflectance is a flat surface's at normal incidence, and the colour is that of its mirror reflection in daylight. They and ε are means over polarisations. The film is free-standing and has that mean ε, and the sunlight is AM1.5G. The sphere is far smaller than the wavelength, and a value for a range is a mean over photon energy. The dip is the lowest clear local minimum from 390 to 750 nm, and its place is only rough.", "r²SCAN+rVV10 misplaces the f levels of La, so the transitions from or to them are unreliable.", "The lowest plasmon is taken as the first energy at which ε₁ rises through zero with an ε₂ under 2, or under 5 if that zero is sharp. The strongest peak of energy loss can lie far higher."], "values": {"unscreened_plasma_energy_of_free_electrons_eV": 2.46, "polarisation_of_plasmon_and_onset": "none, as they are those of the mean ε", "lowest_plasmon_eV": 1.02, "interband_onset_eV": null, "width_of_clear_window_above_plasmon_eV": 0.4, "reflectance_percent": {"450 nm": 29, "550 nm": 21, "633 nm": 17, "650 nm": 16}, "permittivity_at_633_nm": {"ε1": 5.6, "ε2": 0.96}, "dip_in_reflectance": {"wavelength_nm": 410, "reflectance_percent": 24}, "interband_ε2": {"0.5 eV": 5.4, "0.75 eV": 1.9, "1 eV": 0.5, "1.25 eV": 0.5, "1.5 eV": 1.3, "2 eV": 0.81, "3 eV": 4.2, "5 eV": 6.8}, "colour_CIELAB": {"L*": 53, "a*": -4, "b*": -12, "C*": 12}, "sunlight_absorbed_by_an_opaque_piece_percent": 75, "daylight_through_a_10_nm_film_percent": 81, "width_of_hyperbolic_range_eV": 0.0, "absorption_of_a_small_sphere_in_water_um2_per_um3": {"400 to 700 nm": 5.4, "700 to 1350 nm": 5.0}, "mean_interband_ε2_from_800_to_2500_nm": 1.5}, "structure": {"cell": {"a": 9.199, "c": 23.971}, "sites": [["Ba", "9d", 0.5, 0, 0.5], ["La", "9e", 0.5, 0, 0], ["Sc", "3a", 0, 0, 0], ["Te", "6c", 0, 0, 0.2562], ["Te", "18h", 0.157, 0.843, 0.0717]], "relaxed_in": "r²SCAN+rVV10", "starting_structure": "a calculated one from the Alexandria database"}, "ground_state": {"method": "r²SCAN+rVV10", "program": "dft", "energy_above_hull_meV_per_atom": 64, "magnetic_order": "none"}, "notes_on_the_results": {"notes": ["The free electrons' plasma energy is 2.46 eV (2.5 across c and 2.4 along c). With the transitions between bands, the lowest plasmon lies at 1.02 eV, where the mean ε₁ rises through zero and ε₂, with the free electrons' part, is 1.0.", "Up to 8 eV, the mean ε₂ of the transitions between bands has local peaks of 1.5 at 1.6 eV, 5.9 at 2.8 eV, 8.4 at 4.2 eV and 8.8 at 5.4 eV. It is already over 1 at 0.3 eV, the lowest energy that is looked at, so no onset is given. But it falls under 1 higher up. Counting only energies below 5 eV, it stays there longest from 1.88 eV, and that stretch ends at 2.44 eV. It stays under 1 from the plasmon up to 1.42 eV, which is a clear window of 0.40 eV.", "At 633 nm, depending on the polarisation, it reflects 16% across c and 18% along c, a contrast of 2 points.", "Between 0.5 and 5 eV, a small sphere of it in water absorbs with its most prominent peak at 0.87 eV, where its cross-section for each volume is 46 μm² per μm³ and ε is −3.1 + 1.8i for the polarisation that absorbs most. The sphere's plasmon needs ε₁ near −3.5 and a small ε₂.", "From 5.77 eV to 5.96 eV, ε₁ is negative for one polarisation and positive for another. But to count as hyperbolic it has to be larger in size than ε₂ in both, and no such range is 0.05 eV wide. Within that stretch it comes nearest at 5.90 eV, where ε is −0.51 + 7.3i across c and 0.64 + 8.8i along c.", "The remaining notes are on the crystal's structure and ground state.", "The ground state's Fermi level lies about 0.7 eV above a gap of about 1.3 eV, with 2 electrons between them for every 15 atoms."]}, "run_times": {"this_property": ["r²SCAN+rVV10 single point with independent-particle optics (15 atoms, 5×5×5 k-mesh, 312 bands, k·p interpolation between the k-points): 71 s on 16 vCPUs (AMD EPYC)."]}}